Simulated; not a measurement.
{"fragment": "CH3C(CH2)NH2", "formula": "C3H7N", "face": "NiSi₂(111)", "about": "Part of a network of reactions for the thermal atomic layer deposition of NiSi2 on itself. The slab was cut from the crystal at rev-vdW-DF2's lattice (a = 5.437 Å), and is 10.9 Å thick, with its lowest 50% of atoms held and Si outermost. In rev-vdW-DF2 it had the lowest surface energy of 18 endings of 9 low-index faces that aren't polar, each in its smallest cell, at chemical potentials midway between those of the film's equilibria with its two neighbouring solids. In rev-vdW-DF2's tests of this slab with Cl, CO and an adatom, a finer k-mesh than the energies' moved an energy of adsorption by up to 0.02 eV (2.5%), a wider cell (where the site was the same) by 0.009 eV (1.1%), and more held layers by 0.01 eV (1.2%), where the percentages are of those energies' mean size.", "method": "Plane-wave PAW DFT. rev-vdW-DF2 made the structures and vibrations, from starts that learned potentials proposed, and r²SCAN+rVV10, optB88-vdW and RPBE are single points on those structures. optB88-vdW is close kin to rev-vdW-DF2, so their agreement shows little, and RPBE has no dispersion, so it binds large fragments too weakly. A star marks what is adsorbed. Each fragment is alone in its cell on a clean face, where a film that grows is crowded and rough. Energies are electronic, with no zero-point energy unless they say so. The slab is Ni36Si72, with its lowest 54 atoms held, in a cell of 1.15 nm² by 27.5 Å, with a dipole correction. Its k-mesh is 2×2 shifted for structures and 3×3 shifted for energies, which are extrapolated from a Gaussian smearing of 0.2 eV. Each energy had a search for lower electronic states. rev-vdW-DF2's also tested for a magnet, and the other methods have spin only where it found one. Free molecules and solids were relaxed in rev-vdW-DF2 too, in cells and meshes of their own, and each method has one cutoff for them and the slab. Atoms count as bonded within 1.22 times the sum of their covalent radii plus 0.1 Å, and hollows of different stacking aren't told apart. Wavenumbers are with the slab held still, so by the reduced mass the stretch of a bond to one of its atoms is too low, by up to about half where that atom is much the lighter.", "search": "The learned potential PET-MAD relaxed 112 starts, which were made by docking it at random sites. It then tried 64 changes to the lowest. Another learned potential relaxed 144 more starts. DFT relaxed 5 of the proposed structures.", "known_errors": ["Against 9 binding energies of H, O and small molecules on Ru, Rh and Ir, derived from measurements, the mean absolute error was 0.33 eV (29% of the mean size) in rev-vdW-DF2, 0.49 (43%) in r²SCAN+rVV10, 0.33 (29%) in optB88-vdW and 0.29 (25%) in RPBE. In rev-vdW-DF2, all of them were too strong. RPBE's error is mostly that of NH₃ and two alkanes, which it binds too weakly or not at all. In rev-vdW-DF2, 7 differences between them of over 0.2 eV (0.61 on average) were 25% off, and 100% had the right sign. So rev-vdW-DF2 missed our pass mark (0.2 eV and 25%, with differences under 50% off and 85% right in sign). Trends between faces are barely tested. No measured case had a halogen, a precursor or a large ligand, or was on Mo or a compound.", "A random 75 early fragments were searched again, about three times as hard and from another seed. In rev-vdW-DF2 that found a state over 0.1 eV lower (3% of a mean formation energy) in 6 of them, by at most 0.8 eV. The larger ones among them had had about 50 to 65 starts on PET-MAD, where later ones have 112."], "adsorption_energy_eV": {"reaction": "CH3C(CH2)NH2(g) → CH3C(CH2)NH2*", "rev-vdW-DF2": -1.14, "r²SCAN+rVV10": -1.33, "optB88-vdW": -1.15, "RPBE": -0.35, "range": "0.98 eV, 99% of their mean size (0.19 eV without RPBE)", "signs": "agree"}, "formation_energy_eV": {"reaction": "3 CH4(g) + NH3(g) → CH3C(CH2)NH2* + 4 H2(g)", "rev-vdW-DF2": 2.1, "r²SCAN+rVV10": 2.31, "optB88-vdW": 2.07, "RPBE": 3.29, "range": "1.22 eV, 50% of their mean size (0.24 eV without RPBE)", "signs": "agree"}, "desorption": {"about": "Whole, by detailed balance with an ideal gas, assuming that every collision sticks with no barrier, on 15 sites a nm². It may react sooner. The adsorbate's atoms vibrate harmonically on a rigid slab, with imaginary modes and those under 50 cm⁻¹ raised to that, which understates the entropy of what is loosely bound.", "°C": [200, 300, 400], "rev-vdW-DF2_zero_point_change_on_adsorbing_eV": 0.05, "free_energy_of_adsorption_at_10_Pa_eV": {"rev-vdW-DF2": [0.16, 0.42, 0.67], "r²SCAN+rVV10": [-0.03, 0.23, 0.48], "optB88-vdW": [0.15, 0.41, 0.67]}, "log10_rate_constant_per_s": {"rev-vdW-DF2": [5.7, 7.7, 9.0], "r²SCAN+rVV10": [3.7, 6.0, 7.6], "optB88-vdW": [5.6, 7.6, 8.9], "range": [2.0, 1.7, 1.4]}, "unbound_at_this_structure_or_too_weakly_bound_for_a_rate_in": ["RPBE"]}, "in_rev-vdW-DF2": {"bonded": "C to 1 Si", "bonds_to_the_slab_Å": {"C1–Si(s)": [2.06]}, "own_bonds_Å": {"C1–C4": 1.43, "C4–C5": 1.48, "C4–N9": 1.33}, "bader_charge_e": 0.03, "bader_charges_e": {"C1": -0.44, "C4": 0.55, "C5": 0.01, "N9": -1.14}, "work_function_eV": {"clean": 4.74, "with_it": 3.49}, "largest_move_of_a_slab_atom_Å": 0.06, "wavenumbers_cm-1": "30 74 86 109 130 150 315 404 464 518 562 633 758 857 949 993 1012 1055 1072 1338 1364 1389 1422 1434 1496 1615 2827 2971 2987 3040 3056 3289 3500", "poses_and_their_eV_above_it_on_the_structures_mesh": [["C to 1 Si", 0.0], ["C to 1 Si (×2); N to 1 Si", 0.26]], "structure_Å": "C1 0.00 0.00 2.02; H2 -0.01 1.07 2.28; H3 -1.01 -0.43 2.04; C4 0.99 -0.77 2.72; C5 2.23 -0.13 3.22; H6 2.88 -0.83 3.76; H7 2.00 0.74 3.85; H8 2.80 0.26 2.35; N9 0.88 -2.09 2.78; H10 1.67 -2.67 3.06; H11 0.14 -2.56 2.24; Si(s) 0.35 -0.01 0.00"}, "run_times": ["a search for a fragment's poses with the learned potential PET-MAD (119 atoms): 676 s on 16 vCPUs (AMD EPYC).", "relaxations with a learned potential, and not DFT (119 atoms): 19 s on one shared H100.", "rev-vdW-DF2 relaxation of a slab, 6 runs (108 to 119 atoms): 33 to 360 s each on 16 vCPUs (AMD EPYC, Intel Xeon).", "rev-vdW-DF2 single point on a slab, with a search for lower electronic states, 3 runs (108 to 119 atoms): 26 to 620 s each on 16 vCPUs (AMD EPYC, Intel Xeon).", "r²SCAN+rVV10 single point on a slab, with a search for lower electronic states, 2 runs (108 to 119 atoms): 128 to 219 s each on 16 vCPUs (AMD EPYC).", "optB88-vdW single point on a slab, with a search for lower electronic states, 2 runs (108 to 119 atoms): 47 to 67 s each on 16 vCPUs (AMD EPYC).", "RPBE single point on a slab, with a search for lower electronic states, 2 runs (108 to 119 atoms): 45 to 97 s each on 16 vCPUs (AMD EPYC).", "rev-vdW-DF2 force constants of an adsorbate by finite differences in the DFT code, 2 runs (119 atoms): 478 to 611 s each on 16 vCPUs (AMD EPYC)."]}